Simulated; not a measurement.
{"material": "amorphous SiO₂/largely crystalline HfO₂ with an oxide layer of 75% Zr and 25% Sc", "family": "dipole layers between amorphous silica and largely crystalline hafnia", "design": {"dopant": "Zr", "codopant": "Sc", "share": 25}, "added_cations_1e14_per_cm2": {"Sc": 1.81, "Zr": 5.44}, "method": "Learned potentials made this structure. NEP89 quenched the two films, and PET-MAD relaxed them, and then, with every mass set to 25 u, melted the middle of the stack at 5000 K, held it at 3200 K for 4.5 ps, cooled it to 1400 K in 9 ps and then to 100 K, and relaxed it. r²SCAN at 500 eV (PAW, Γ point, dipole correction) then relaxed it for up to 12 steps, towards 0.12 eV/Å. Atoms tagged 0 stayed where the potentials put them, and those tagged 2 moved as one body. The undoped stacks' and crystalline oxides' values were calculated beforehand in the DFT code, with the same PAW files. A threshold shift is the vacuum step of a blank, which is the same stack with a layer of HfO₂, less this stack's.", "check_against_measurements": "This method missed its check: for six elements, differences between mean shifts were 0.32 V off, where 0.25 was allowed and predicting no change gives 0.44. That supports a large change's direction, and not its size. The other quantities are unchecked. Measured with Sc alone, in other stacks: −0.05 V for a whole film of its oxide, with fixed charge taken out (Adachi et al., ECS Transactions 11(4), 157, 2007). No measured shift was compared for Zr.", "limits": "There is no silicon channel, gate metal or fixed charge, and the layer was put at the interface by hand. The potentials have no explicit long-range electrostatics. PET-MAD's energies favour large dipoles more than r²SCAN's do, so it probably exaggerates differences between layers. The slab's free faces can set its gap. The melt's height is fixed by an assumed volume for each oxide, which the added thickness mostly repeats.", "note": "This is one small glass. Its step scatters from glass to glass by 0.6 to 1.2 V, depending on the layer, so only the mean of many is a prediction. A state's shares are as the DFT code divides it among the atoms, and another division would give other shares.", "zero_of_the_shifts": "The blank only adds HfO₂ to HfO₂, which should shift nothing, yet its vacuum step lies 0.26 ± 0.05 V from that of the stack with no layer, for an unknown cause. So the zero of these shifts is unsure by about that much, and those from the blank were mostly more negative than the measured ones. This layer's mean shift is negative from the blank and positive from the stack with no layer, so the calculation doesn't show which way it moves a threshold.", "threshold_shift_of_all_cells_V": {"mean": -0.095, "standard_error": 0.066, "cells": 127, "mean_from_the_stack_with_no_layer": 0.167}, "r2SCAN": {"vacuum_step_hafnia_less_silica_eV": -0.823, "slab_gap_eV": 4.051, "highest_filled_state_shares": {"O": 0.94, "Si": 0.0, "Hf": 0.06, "Zr": 0.0, "Sc": 0.0}, "lowest_empty_state_shares": {"O": 0.35, "Si": 0.0, "Hf": 0.16, "Zr": 0.45, "Sc": 0.04}, "threshold_shift_V": -0.153, "largest_force_left_eV_per_angstrom": 0.091, "dopants": {"Sc": {"effective_coordination_number": 4.03, "oxygen_bond_angstrom": 1.987, "share_of_its_oxygens_on_Si": 0.33, "share_of_its_oxygens_on_Hf": 0.44}, "Zr": {"effective_coordination_number": 5.44, "oxygen_bond_angstrom": 2.091, "share_of_its_oxygens_on_Si": 0.28, "share_of_its_oxygens_on_Hf": 0.66}}, "Si_O_Si_bridges": 43, "oxygens_on_one_Si": 10, "O_O_bonds": 0}, "structure_from_the_learned_potentials": {"cell_angstrom": [10.5, 10.5, 29.0], "elements": "O O O O O O Si O Si Si Si O O O O O Si Si Si O O O O O O Si Si Si O O O Si O O O O Si O O O O Si O O O O Si Si O O Si Si O O Si O O O O O Si Si Si Si O O O Si O O O Si O O Hf O O Hf O Hf O O O Hf O Hf O O O O Hf O Hf Hf Hf Hf O O O O O O Hf O O O Hf O Hf O O O O Hf O O Hf Hf O O O Hf O O Hf O Hf O O O Hf Hf O O O Hf Hf O O O O Hf O O Zr O O O O O O Zr Sc O O Zr O O O O Sc Zr Zr O Zr O O", "tags": "10111001101101000101001001100010000101111001000010001111001111100101010121112212222122111221211121121122211112112222121221122112211122122111222111111111111111111111111", "positions_angstrom": [[8.041, 2.698, 9.672], [5.072, 6.774, 6.442], [5.795, 3.992, 9.799], [7.834, 4.516, 11.539], [9.954, 6.224, 11.94], [7.881, 7.636, 6.105], [1.552, 8.604, 6.447], [5.144, 6.476, 10.03], [4.54, 5.039, 9.619], [4.148, 9.952, 6.28], [7.273, 9.744, 11.074], [6.814, 2.256, 11.872], [2.979, 3.093, 6.349], [4.465, 0.801, 12.884], [3.766, 5.393, 8.172], [9.77, 1.144, 8.537], [4.413, 2.364, 6.581], [4.208, 6.401, 17.086], [8.202, 1.289, 8.94], [3.522, 4.534, 10.777], [1.189, 4.68, 7.931], [5.832, 3.13, 6.273], [1.93, 7.367, 12.363], [2.469, 7.542, 7.312], [9.342, 5.638, 5.384], [1.075, 6.24, 11.575], [3.328, 0.846, 11.795], [9.357, 4.074, 5.83], [6.7, 7.83, 8.296], [0.802, 9.751, 7.311], [1.205, 6.395, 9.962], [0.252, 5.694, 8.792], [4.373, 0.968, 5.732], [9.897, 6.681, 7.792], [2.63, 5.498, 5.849], [7.83, 6.727, 10.298], [3.447, 0.871, 8.734], [7.134, 10.174, 12.637], [0.505, 9.821, 9.908], [9.68, 3.161, 13.694], [7.211, 9.475, 15.245], [7.42, 2.819, 6.553], [1.883, 1.278, 8.551], [3.693, 3.882, 13.566], [0.444, 3.66, 5.743], [4.423, 2.023, 8.169], [1.805, 4.212, 6.474], [0.62, 0.262, 8.55], [6.14, 8.661, 10.76], [3.784, 10.035, 7.872], [9.432, 7.019, 6.252], [6.34, 7.835, 6.719], [2.593, 6.369, 17.524], [9.671, 4.931, 9.713], [6.441, 7.381, 9.818], [1.557, 4.792, 12.29], [8.34, 2.939, 5.144], [7.462, 1.465, 7.486], [2.08, 9.08, 14.488], [3.844, 0.655, 10.27], [2.969, 3.828, 12.135], [8.805, 5.609, 10.899], [1.742, 8.896, 12.953], [3.541, 6.37, 6.897], [8.438, 3.956, 7.229], [7.419, 0.159, 9.766], [2.795, 9.296, 5.575], [7.006, 3.345, 10.725], [5.598, 9.187, 6.155], [8.74, 8.992, 11.216], [0.24, 7.899, 5.708], [10.115, 9.937, 11.25], [7.651, 3.2, 21.837], [3.34, 2.944, 17.998], [2.949, 6.689, 19.66], [4.708, 10.183, 15.648], [7.65, 10.201, 21.838], [3.812, 1.446, 22.334], [1.248, 5.398, 19.449], [1.147, 6.695, 23.43], [7.694, 1.448, 23.795], [10.179, 6.697, 22.036], [10.178, 3.197, 22.038], [8.534, 6.493, 16.0], [2.442, 4.946, 23.806], [1.147, 3.195, 23.43], [1.042, 1.226, 19.603], [6.286, 8.717, 20.021], [0.631, 3.343, 18.179], [7.694, 4.947, 23.793], [6.402, 3.194, 23.424], [4.504, 7.658, 16.144], [9.064, 4.946, 22.322], [4.698, 1.407, 18.382], [2.667, 10.297, 15.995], [7.379, 10.366, 19.661], [0.001, 1.445, 23.85], [8.95, 5.091, 20.226], [3.294, 10.35, 18.025], [5.255, 1.444, 23.856], [6.072, 10.358, 18.018], [8.809, 8.145, 20.114], [1.148, 10.194, 23.43], [0.0, 4.946, 23.852], [2.401, 6.699, 21.848], [0.142, 9.106, 12.588], [7.374, 3.489, 19.862], [4.582, 5.031, 16.386], [5.963, 8.899, 16.672], [10.177, 10.195, 22.039], [6.255, 1.72, 19.68], [3.558, 1.438, 20.162], [4.925, 10.195, 22.043], [6.401, 6.694, 23.423], [2.442, 1.449, 23.807], [5.254, 8.444, 23.855], [6.914, 6.971, 19.563], [9.064, 1.446, 22.322], [8.799, 10.36, 18.174], [2.399, 3.2, 21.847], [7.652, 6.699, 21.837], [10.192, 6.732, 19.702], [2.836, 1.592, 15.399], [2.442, 8.448, 23.804], [3.814, 8.445, 22.333], [0.814, 10.486, 16.909], [9.887, 1.707, 18.444], [5.254, 4.945, 23.855], [7.694, 8.447, 23.792], [8.818, 1.501, 20.204], [2.197, 10.006, 19.719], [7.495, 2.875, 16.292], [10.5, 8.444, 23.852], [4.925, 3.195, 22.043], [4.788, 6.804, 18.578], [6.401, 10.194, 23.424], [9.065, 8.445, 22.322], [1.201, 8.168, 19.534], [6.305, 5.053, 19.713], [3.574, 8.541, 20.281], [4.926, 6.694, 22.041], [3.812, 4.945, 22.334], [2.399, 10.201, 21.848], [3.536, 4.83, 20.255], [2.239, 3.173, 19.634], [9.648, 0.926, 11.538], [2.358, 10.061, 12.03], [9.607, 8.314, 15.428], [9.824, 6.377, 17.786], [7.063, 1.904, 14.552], [5.54, 2.43, 16.744], [9.514, 10.22, 16.179], [0.57, 4.334, 14.18], [8.307, 3.117, 18.19], [9.237, 1.764, 16.407], [8.518, 1.768, 13.055], [7.823, 6.998, 14.164], [9.28, 0.186, 14.203], [10.305, 5.548, 15.482], [1.89, 4.149, 15.708], [5.833, 0.385, 14.159], [0.918, 5.126, 17.247], [3.768, 3.363, 15.631], [7.647, 4.741, 15.933], [8.566, 8.713, 13.695], [7.274, 7.407, 17.49], [2.527, 2.292, 11.825]]}, "structure_after_r2SCAN": {"cell_angstrom": [10.5, 10.5, 29.0], "elements": "O O O O O O Si O Si Si Si O O O O O Si Si Si O O O O O O Si Si Si O O O Si O O O O Si O O O O Si O O O O Si Si O O Si Si O O Si O O O O O Si Si Si Si O O O Si O O O Si O O Hf O O Hf O Hf O O O Hf O Hf O O O O Hf O Hf Hf Hf Hf O O O O O O Hf O O O Hf O Hf O O O O Hf O O Hf Hf O O O Hf O O Hf O Hf O O O Hf Hf O O O Hf Hf O O O O Hf O O Zr O O O O O O Zr Sc O O Zr O O O O Sc Zr Zr O Zr O O", "tags": "10111001101101000101001001100010000101111001000010001111001111100101010121112212222122111221211121121122211112112222121221122112211122122111222111111111111111111111111", "positions_angstrom": [[8.041, 2.722, 9.634], [5.072, 6.774, 6.442], [5.806, 4.053, 9.674], [7.811, 4.519, 11.495], [9.919, 6.263, 11.947], [7.881, 7.636, 6.105], [1.552, 8.604, 6.447], [5.126, 6.51, 10.029], [4.537, 5.077, 9.604], [4.148, 9.952, 6.28], [7.132, 9.842, 11.048], [6.664, 2.314, 11.753], [2.979, 3.093, 6.349], [4.267, 0.97, 12.871], [3.766, 5.393, 8.172], [9.77, 1.144, 8.537], [4.413, 2.364, 6.581], [3.831, 6.832, 16.962], [8.202, 1.289, 8.94], [3.531, 4.568, 10.752], [1.189, 4.68, 7.931], [5.832, 3.13, 6.273], [1.805, 7.538, 12.334], [2.469, 7.542, 7.312], [9.342, 5.638, 5.384], [1.036, 6.368, 11.531], [3.177, 0.975, 11.751], [9.357, 4.074, 5.83], [6.7, 7.83, 8.296], [0.802, 9.751, 7.311], [1.172, 6.481, 9.922], [0.252, 5.694, 8.792], [4.373, 0.968, 5.732], [9.897, 6.681, 7.792], [2.63, 5.498, 5.849], [7.808, 6.776, 10.322], [3.447, 0.871, 8.734], [6.939, 10.331, 12.577], [0.415, 9.835, 9.91], [9.619, 3.36, 13.545], [6.954, 9.791, 15.231], [7.42, 2.819, 6.553], [1.883, 1.278, 8.551], [3.6, 4.024, 13.522], [0.444, 3.66, 5.743], [4.423, 2.023, 8.169], [1.805, 4.212, 6.474], [0.62, 0.262, 8.55], [6.057, 8.711, 10.721], [3.784, 10.035, 7.872], [9.432, 7.019, 6.252], [6.34, 7.835, 6.719], [2.207, 6.838, 17.363], [9.668, 4.958, 9.726], [6.417, 7.419, 9.827], [1.528, 4.942, 12.222], [8.34, 2.939, 5.144], [7.462, 1.465, 7.486], [1.916, 9.289, 14.454], [3.801, 0.692, 10.278], [2.887, 3.93, 12.098], [8.776, 5.641, 10.894], [1.591, 9.064, 12.932], [3.541, 6.37, 6.897], [8.438, 3.956, 7.229], [7.333, 0.189, 9.706], [2.795, 9.296, 5.575], [6.963, 3.387, 10.628], [5.598, 9.187, 6.155], [8.605, 9.106, 11.232], [0.24, 7.899, 5.708], [9.99, 10.037, 11.227], [7.162, 3.706, 21.685], [3.004, 3.37, 17.848], [2.495, 7.186, 19.507], [4.46, 10.597, 15.591], [7.161, 10.707, 21.685], [3.323, 1.952, 22.182], [0.788, 5.929, 19.29], [0.657, 7.201, 23.277], [7.205, 1.954, 23.642], [9.689, 7.203, 21.883], [9.688, 3.703, 21.885], [8.138, 6.825, 15.907], [1.952, 5.452, 23.653], [0.658, 3.701, 23.278], [0.637, 1.7, 19.446], [5.853, 9.151, 19.838], [0.275, 3.812, 18.048], [7.205, 5.454, 23.64], [5.912, 3.701, 23.272], [4.198, 8.068, 16.014], [8.575, 5.452, 22.17], [4.352, 1.826, 18.262], [2.417, 10.653, 15.886], [7.034, 10.753, 19.534], [-0.489, 1.952, 23.698], [8.426, 5.652, 20.049], [2.993, 10.77, 17.912], [4.765, 1.951, 23.703], [5.788, 10.824, 17.889], [8.373, 8.696, 19.987], [0.658, 10.701, 23.278], [-0.489, 5.453, 23.699], [1.911, 7.205, 21.696], [-0.014, 9.248, 12.598], [6.931, 3.937, 19.701], [4.23, 5.442, 16.319], [5.649, 9.282, 16.63], [9.688, 10.701, 21.886], [5.854, 2.166, 19.567], [3.136, 1.928, 20.011], [4.436, 10.702, 21.89], [5.912, 7.201, 23.271], [1.952, 1.955, 23.654], [4.764, 8.951, 23.703], [6.459, 7.361, 19.486], [8.575, 1.952, 22.17], [8.52, 10.782, 18.111], [1.91, 3.706, 21.694], [7.162, 7.206, 21.685], [9.744, 7.249, 19.528], [2.472, 1.964, 15.337], [1.953, 8.954, 23.652], [3.324, 8.951, 22.18], [0.577, 10.703, 16.814], [9.48, 2.21, 18.344], [4.765, 5.452, 23.703], [7.204, 8.953, 23.639], [8.385, 2.009, 20.068], [1.764, 10.479, 19.532], [7.157, 3.227, 16.148], [10.01, 8.95, 23.7], [4.436, 3.702, 21.89], [4.365, 7.276, 18.462], [5.912, 10.7, 23.272], [8.576, 8.952, 22.169], [0.756, 8.67, 19.347], [5.806, 5.453, 19.572], [3.116, 9.033, 20.133], [4.436, 7.201, 21.888], [3.323, 5.451, 22.181], [1.91, 10.708, 21.696], [3.067, 5.325, 20.097], [1.877, 3.626, 19.477], [9.514, 1.031, 11.459], [2.178, 10.212, 11.969], [9.305, 8.615, 15.417], [9.445, 6.829, 17.627], [6.917, 2.205, 14.413], [5.212, 2.807, 16.585], [9.252, 10.534, 16.166], [0.279, 4.749, 14.043], [7.922, 3.6, 18.03], [8.922, 2.102, 16.331], [8.405, 1.992, 12.97], [7.54, 7.324, 14.034], [9.084, 0.458, 14.154], [9.881, 5.844, 15.372], [1.592, 4.634, 15.555], [5.677, 0.67, 14.112], [0.546, 5.585, 17.099], [3.44, 3.736, 15.592], [7.261, 5.075, 15.732], [8.379, 8.998, 13.649], [6.895, 7.737, 17.416], [2.398, 2.422, 11.734]]}, "run_times": ["melt and quench of 2 cells with the learned potential PET-MAD, 64 runs (167 atoms): 2,352 to 5,204 s each on 4 vCPUs (AMD EPYC, Intel Xeon).", "r²SCAN relaxation, 128 runs (167 atoms): 99 to 1,208 s each on 16 vCPUs (AMD EPYC, Intel Xeon).", "HSE06 single point, 4 runs (167 atoms): 460 to 646 s each on 16 vCPUs (AMD EPYC)."]}